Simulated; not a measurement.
{"formula": "Zr2Mn3Fe", "space_group": "Ama2", "property": "relaxed structure and formation energy", "method": {"name": "r²SCAN", "program": "dft", "known_error": "On magnetic metals in our tests, it missed measured formation enthalpies by 0.08 eV per atom and volumes by 2% on average. Its competing phases and elements may have used any of our builds. Put on one zero, their energies agreed within 0.13 meV per atom in nine of ten, but about one magnetic run in fifty ended in another state."}, "notes": ["A learned potential took the relaxation's first steps, and DFT finished it. No distortion of lower symmetry was looked for, except any that an order of spins or orbitals brings, so the crystal may be unstable against one.", "The hull is built from a list of measured and predicted phases of these elements, in the same method. Most of those were relaxed by a learned potential and then loosely by DFT, which in a few left the potential's cell as it was.", "In our tests the cohesive energies of 22 transition metals missed by 0.4 eV per atom on average, and a compound carries its elements' errors in proportion.", "The states at the Fermi level are averaged over about 0.1 eV.", "A label such as Mn1 counts that element's sites, in the structure's order.", "The formation energy is relative to ω-Zr (lower in r²SCAN than its usual form), antiferromagnetic δ-Mn (lower in r²SCAN than its usual form) and ferromagnetic bcc Fe.", "r²SCAN puts the magnetic metals Cr, Fe and Co too low in energy beside many of their compounds, so one that has been made can seem unstable, most of all where that element is among its competing phases. In our tests, the formation energies of CoSb, Co₂P, Zr₂Co, HfCo₂, FeGe, FeSi and Cr₃Si lay about 0.1 to 0.2 eV per atom above measured ones, but those of Pt's alloys with Cr or Fe (CrPt₃, FePt, FePt₃ and Fe₃Pt) lay about as far below.", "A non-collinear magnetic order, of which none was calculated, may be lower.", "r²SCAN can give a metal moments that are too large, or that the real one lacks, and can choose the wrong order.", "r²SCAN's large moments on Mn made several metals' volumes over 5% too large in our tests."], "caution": "Some of these results are doubtful; see the notes after them.", "structure": {"cell": {"a": 8.479, "b": 8.976, "c": 5.057}, "sites": [["Zr", "8c", 0.0617, 0.1693, 0], ["Mn", "4b", 0.25, 0.1681, 0.4876], ["Mn", "4b", 0.25, 0.4171, 0.7046], ["Mn", "4b", 0.25, 0.421, 0.212], ["Fe", "4a", 0, 0, 0.4728]], "relaxed_in": "r²SCAN", "before_relaxation": {"source": "a calculated one from the Alexandria database", "space_group": "P6_3/mmc", "cell": {"a": 4.914, "c": 8.227}, "sites": [["Zr", "4f", "1/3", "2/3", 0.0648], ["Mn", "6h", 0.8303, 0.6606, 0.25], ["Fe", "2a", 0, 0, 0]]}}, "values": {"formation_energy_eV_per_atom": -0.109, "energy_above_hull_meV_per_atom": 70, "cohesive_energy_eV_per_atom": 4.4, "band_gap_eV": 0.0, "states_at_fermi_level_per_eV_per_atom": 0.88, "unenhanced_sommerfeld_coefficient_mJ_per_K2_per_mol_of_atoms": 2.07, "density_g_per_cm3": 6.96, "volume_Å3_per_atom": 16.04, "magnetic_order": "antiferromagnetic", "kind_of_order_is_decided_in_this_method": true, "net_moment_μB_per_formula_unit": 0.0, "dimensions_of_bonding": 3, "is_polar": true, "nearest_neighbours_Å": {"Mn–Mn": 2.49, "Mn–Fe": 2.54, "Zr–Fe": 2.88}, "neighbours": {"Zr": "3 Fe (1 at 2.88, 1 at 3.02 and 1 at 3.11 Å), 9 Mn at 2.94 to 3.12 Å and 4 Zr (2 at 3.10, 1 at 3.19 and 1 at 3.21 Å)", "Mn1": "4 Mn (2 at 2.49, 1 at 2.66 and 1 at 2.67 Å), 2 Fe at 2.60 Å and 6 Zr (2 at 2.94, 2 at 3.02 and 2 at 3.04 Å) [icosahedron]", "Mn2": "4 Mn (2 at 2.49, 1 at 2.57 and 1 at 2.67 Å), 2 Fe at 2.62 Å and 6 Zr (2 at 2.94, 2 at 2.96 and 2 at 3.12 Å) [icosahedron]", "Mn3": "4 Mn (2 at 2.49, 1 at 2.57 and 1 at 2.66 Å), 2 Fe at 2.54 Å and 6 Zr (2 at 2.97, 2 at 3.10 and 2 at 3.12 Å) [icosahedron]", "Fe": "6 Mn (2 at 2.54, 2 at 2.60 and 2 at 2.62 Å) and 6 Zr (2 at 2.88, 2 at 3.02 and 2 at 3.11 Å) [icosahedron]"}, "lowest_mixture_of_other_formulas": [{"formula": "ZrMn2", "space_group": "P6_3/mmc", "share_of_atoms": 0.75, "formation_energy_eV_per_atom": -0.171, "structure_is_from": "the Materials Project"}, {"formula": "ZrFe2", "space_group": "Fd-3m", "share_of_atoms": 0.25, "formation_energy_eV_per_atom": -0.199, "structure_is_from": "the Materials Project"}], "energy_above_that_mixture_meV_per_atom": 70}, "notes_on_the_results": {"notes": ["The crystal's relaxation began in space group P6_3/mmc with 12 atoms in the primitive cell, and didn't keep that symmetry.", "Another structure of this formula, one built by analogy with a form of Zr₂V₃Fe, in space group R-3m, lies 12 meV per atom above the crystal.", "Against the structure on which the magnetic orders were first compared, the lowest one's relaxation strains the crystal by up to 3.4% and shifts atoms by up to 0.14 Å."]}, "run_times": {"relaxation_and_ground_state": ["The learned potential PET-OMat, first guess at the structure, which DFT may not use (12 atoms): 11 s on 4 vCPUs (AMD EPYC).", "r²SCAN single point, 3 runs (12 atoms, spin-polarised): from 45 s (75 k-points) to 52 s (196 k-points, light settings) on 4 vCPUs (Intel Xeon), summing to 2.4 min.", "r²SCAN relaxation, 5 runs (spin-polarised): from 15 s (12 atoms, 245 k-points, 2 steps) to 77 s (24 atoms, 90 k-points, 6 steps) on 16 vCPUs (Intel Xeon), summing to 3.6 min.", "r²SCAN single point, 4 runs (12 atoms, spin-polarised, light settings): from 28 s to 68 s (both of those: 196 k-points) on 4 vCPUs (Intel Xeon), summing to 2.9 min.", "r²SCAN single point, 9 runs (spin-polarised): from 11 s (24 atoms, 96 k-points, light settings) to 99 s (24 atoms, 224 k-points) on 16 vCPUs, summing to 5.5 min.", "r²SCAN single point with band energies (24 atoms, 224 k-points, bands at 142 k-points, spin-polarised): 3.8 min on 16 vCPUs (Intel Xeon).", "Together these used 3.8 vCPU-hours."]}}